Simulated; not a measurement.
{"step": "Mo((CH3)3CN)(NH2)* → Mo((CH3)3CN)(NH)* + H*", "face": "β-Mo₂N(001)", "about": "Part of a network of reactions for the thermal atomic layer deposition of Mo2N on itself. The slab was cut from the crystal at rev-vdW-DF2's lattice (a = 4.244, c = 7.987 Å), and is 10.3 Å thick, with its lowest 67% of atoms held and Mo and N outermost. In rev-vdW-DF2 it had the lowest surface energy of 12 endings with the film's own formula, of 8 low-index faces that aren't polar, each in its smallest cell. In rev-vdW-DF2's tests of this slab with Cl, CO and an adatom, a finer k-mesh than the energies' moved an energy of adsorption by up to 0.03 eV (1.3%), a wider cell (where the site was the same) by 0.01 eV (0.4%), and more held layers by 0.01 eV (0.6%), where the percentages are of those energies' mean size. In rev-vdW-DF2 3.5% of the bulk crystal's phonon modes are imaginary, down to 125i cm⁻¹, so it may distort, though this slab didn't. By that functional's static energies this ending would take up more N wherever the film is stable, so a lone fragment here binds to a face that would probably be partly covered. Vibrations are taken on a rigid slab, so by the reduced mass the stretch of a bond to one of its N, other than H's, can be a quarter or more too low. The film is taken to be this form of the crystal, though it may grow in another, or be amorphous.", "method": "Plane-wave PAW DFT in our DFT code. rev-vdW-DF2 made the structures and vibrations, from starts that learned potentials proposed, and r²SCAN+rVV10, optB88-vdW and RPBE are single points on those structures. optB88-vdW is close kin to rev-vdW-DF2, so their agreement shows little, and RPBE has no dispersion, so it binds large fragments too weakly. A star marks what is adsorbed. Each fragment is alone in its cell on a clean face, where a film that grows is crowded and rough. Energies are electronic, with no zero-point energy unless they say so. The slab is Mo72N36, with its lowest 72 atoms held, in a cell of 1.08 nm² by 27.5 Å, with a dipole correction. Its k-mesh is 2×2 shifted for structures and 3×3 shifted for energies, which are extrapolated from a Gaussian smearing of 0.2 eV. Each energy had a search for lower electronic states. rev-vdW-DF2's also tested for a magnet, and the other methods have spin only where it found one. Wavenumbers are with the slab held still, so by the reduced mass the stretch of a bond to one of its atoms is too low, by up to about half where that atom is much the lighter. Reactants and products are each at their lowest found, and apart, from runs that aren't among those timed here. Atoms count as bonded within 1.22 times the sum of their covalent radii plus 0.1 Å, and hollows of different stacking aren't told apart.", "search": "The learned potential PET-MAD began 18 scans and 40 guesses with the bonds half made, and refined the lowest, which it also tried at 24 other places. Another learned potential climbed from 32 copies of the lowest tops. DFT tried 3 of the lowest paths, and a lower one may exist. Moves between sites and conformers are taken to be faster than the step. One calculator jumped between all these structures, which is the likely cause of any warning on its trajectory's energy.", "known_errors": ["Against 15 barriers of small molecules on Ru, Rh, Ir and NiAl, derived from measurements (three are those of functionals that match molecular beams, one of them RPBE), the mean absolute error was 0.41 eV (46% of the mean size) in rev-vdW-DF2, 0.50 (55%) in r²SCAN+rVV10, 0.35 (39%) in optB88-vdW and 0.16 (18%) in RPBE. On average rev-vdW-DF2 put the 7 from the gas 0.56 eV (77%) too low, the 5 splittings on the surface 0.29 eV (31%) too low and the 3 recombinations 0.28 eV (22%) too high. In rev-vdW-DF2, 29 differences between them of over 0.2 eV (0.87 on average) were 58% off, and 86% had the right sign. So rev-vdW-DF2 missed our pass mark (0.2 eV and 25%, with differences under 50% off and 85% right in sign). RPBE met it. Trends between faces are barely tested. No measured case had a halogen, a precursor or a large ligand, or was on Mo or a silicide.", "In all 26 whole reactions that were checked against tabulated enthalpies (of metal halides, carbonyls and RuO₄), all four methods put the way from the gaseous precursor to the film too far uphill, by a mean 1.6 to 1.9 eV a molecule (47% to 57% of the mean size). Their spread doesn't show this error, and how it's shared among the steps is unknown.", "A random 162 steps were searched again on PET-MAD alone, about three times as hard and from another seed. In rev-vdW-DF2 its top was over 0.1 eV lower (about 14% of a typical barrier) in 24, and that much higher in 11. Only 10 of the lower ones were converged saddles that lead to the products, and those were at most 0.5 eV lower.", "As a test of the program alone, VASP made r²SCAN+rVV10 single points on the same structures for 1099 steps of smaller fragments without spin. Its barriers differed from our DFT code's by a mean 0.004 eV (0.6% of their mean size), and by at most 0.03."], "outcome": "The top is a saddle that was converged on DFT's forces, with a negative curvature along its mode. DFT relaxations from its two sides gave the structures before and after it. Those could stop at 0.05 eV/Å, so either may be a shelf and no true minimum.", "top_above_the_reactants_eV": {"rev-vdW-DF2": 1.14, "r²SCAN+rVV10": 1.21, "optB88-vdW": 1.17, "RPBE": 1.15, "range": "0.07 eV, 6% of their mean size (0.07 eV without RPBE)"}, "reaction_energy_eV": {"rev-vdW-DF2": -0.01, "r²SCAN+rVV10": 0.02, "optB88-vdW": 0.03, "RPBE": 0.03, "range": "0.04 eV, of values near zero (0.04 eV without RPBE)", "signs": "too near zero to tell"}, "rates": {"about": "By transition-state theory, at kT/h over the highest in free energy of the top and the two sides, with no tunnelling, diffusion or count of equivalent paths. Where two fragments meet, a constant is per site, and is to be multiplied by both coverages. The adsorbate's atoms vibrate harmonically on a rigid slab, with imaginary modes and those under 50 cm⁻¹ raised to that, which understates the entropy of what is loosely bound.", "°C": [200, 300, 400], "forward": {"rev-vdW-DF2_zero_point_change_to_the_top_eV": -0.19, "rev-vdW-DF2_prefactor_over_the_top_at_300_°C_per_s": "7.6e+12", "log10_rate_constant_per_s": {"rev-vdW-DF2": [2.7, 4.5, 5.8], "r²SCAN+rVV10": [1.9, 3.9, 5.3], "optB88-vdW": [2.3, 4.2, 5.5], "RPBE": [2.6, 4.4, 5.7], "range": [0.8, 0.6, 0.5], "range_without_RPBE": [0.8, 0.6, 0.5]}}, "backward": {"rev-vdW-DF2_zero_point_change_to_the_top_eV": 0.02, "rev-vdW-DF2_prefactor_over_the_top_at_300_°C_per_s": "6.8e+12", "log10_rate_constant_per_s": {"rev-vdW-DF2": [0.3, 2.5, 4.1], "r²SCAN+rVV10": [-0.1, 2.2, 3.8], "optB88-vdW": [0.4, 2.6, 4.1], "RPBE": [0.7, 2.8, 4.3], "range": [0.8, 0.6, 0.5], "range_without_RPBE": [0.5, 0.4, 0.3]}}}, "in_rev-vdW-DF2": {"apart": {"Mo((CH3)3CN)(NH2)*": "Mo to 4 Mo; N to 1 Mo (×2)", "Mo((CH3)3CN)(NH)*": "Mo to 4 Mo; N to 1 Mo (×2)", "H*": "H to 4 Mo"}, "along_the_path": {"before": {"eV_against_the_top_on_the_structures_mesh": -1.14, "parting_N16–H17_Å": 1.03, "bonded": "Mo to 4 Mo; N to 1 Mo (×2)"}, "top": {"eV_against_the_top_on_the_structures_mesh": 0.0, "parting_N16–H17_Å": 1.46, "bonded": "Mo to 4 Mo; N to 1 Mo (×2); H to 1 Mo"}, "after": {"eV_against_the_top_on_the_structures_mesh": -1.13, "parting_N16–H17_Å": 2.97, "bonded": "Mo to 4 Mo; N to 1 Mo (×2); H to 4 Mo"}}, "at_the_top": {"bonds_to_the_slab_Å": {"Mo1–Mo(s)": [2.6, 2.72, 2.77, 2.79], "N15–Mo(s)": [2.07], "N16–Mo(s)": [2.13], "H17–Mo(s)": [1.9]}, "own_bonds_Å": {"C2–C6": 1.54, "C6–C7": 1.54, "C6–C11": 1.54, "Mo1–N15": 1.91, "C6–N15": 1.46, "Mo1–N16": 1.98}, "bader_charge_e": -0.84, "bader_charges_e": {"Mo1": 0.81, "C2": 0.01, "C6": 0.39, "C7": 0.01, "C11": 0.01, "N15": -1.14, "N16": -1.16}, "work_function_eV": {"clean": 4.15, "with_it": 3.54}, "d_band_centre_of_the_bonded_atoms_when_clean_eV": -0.3, "largest_move_of_a_slab_atom_Å": 0.17, "wavenumbers_cm-1": "1318i 41 68 74 117 138 183 202 225 231 244 279 288 318 353 384 387 495 512 515 596 631 648 773 880 890 923 985 989 1009 1015 1163 1189 1192 1300 1320 1336 1350 1405 1417 1424 1427 1442 1451 2794 2853 2918 2963 2967 2985 2999 3014 3020 3397", "structure_Å": "Mo1 0.00 0.00 1.52; C2 1.90 3.30 3.05; H3 0.83 3.53 3.09; H4 2.35 3.80 2.17; H5 2.39 3.72 3.95; C6 2.13 1.78 2.96; C7 1.58 1.10 4.23; H8 0.50 1.30 4.32; H9 1.74 0.01 4.17; H10 2.07 1.47 5.14; C11 3.63 1.49 2.84; H12 4.18 1.81 3.74; H13 4.06 2.07 1.99; H14 3.81 0.41 2.69; N15 1.40 1.26 1.81; N16 -1.36 -1.39 1.87; H17 -2.60 -1.77 1.23; H18 -1.36 -2.18 2.53; Mo(s) -1.43 -1.56 -0.25; Mo(s) 1.60 1.47 -0.24; Mo(s) -1.31 1.42 -0.22; Mo(s) 1.48 -1.46 -0.22"}}, "doubts": ["Some of these results are doubtful; see the notes after them."], "notes_on_the_results": {"doubts": ["Mo((CH3)3CN)(NH2)* had the program's warning on its electronic state: density in vacuum.", "Mo((CH3)3CN)(NH)* had the program's warning on its electronic state: density in vacuum.", "The top had the program's warning on its electronic state: density in vacuum."]}, "run_times": ["a search for a fragment's poses with the learned potential PET-MAD (126 atoms): 1,123 s on 16 vCPUs (AMD EPYC).", "a search for a step's saddles with the learned potential PET-MAD (126 atoms): 1,825 s on 16 vCPUs (Intel Xeon).", "rev-vdW-DF2 search for a saddle and its ends in our DFT code, with the learned potential PET-MAD choosing the steps, 2 runs (126 atoms): 1,141 to 1,999 s each on 16 vCPUs (AMD EPYC, Intel Xeon).", "rev-vdW-DF2 relaxation of a slab in our DFT code (108 atoms): 56 s on 16 vCPUs (AMD EPYC).", "rev-vdW-DF2 single point on a slab in our DFT code, with a search for lower electronic states, 3 runs (108 to 126 atoms): 31 to 1,487 s each on 16 vCPUs (AMD EPYC, Intel Xeon).", "r²SCAN+rVV10 single point on a slab in our DFT code, with a search for lower electronic states, 2 runs (108 to 126 atoms): 227 to 333 s each on 16 vCPUs (AMD EPYC).", "optB88-vdW single point on a slab in our DFT code, with a search for lower electronic states, 2 runs (108 to 126 atoms): 95 to 219 s each on 16 vCPUs (Intel Xeon).", "RPBE single point on a slab in our DFT code, with a search for lower electronic states, 2 runs (108 to 126 atoms): 57 to 122 s each on 16 vCPUs (Intel Xeon).", "searches for saddles and their ends with a learned potential, and not DFT (126 atoms): 16 s on one shared H100.", "rev-vdW-DF2 force constants of an adsorbate by finite differences in our DFT code, 3 runs (126 atoms): 717 to 1,430 s each on 16 vCPUs (AMD EPYC, Intel Xeon)."]}